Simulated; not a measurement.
{"formula": "TaCu3Zn2", "space_group": "P4/mmm", "property": "plasma frequency and Fermi velocity", "method": {"name": "r²SCAN", "program": "The DFT code and BoltzTraP2 26.3.1", "known_error": "In our tests on 28 metals, its plasma frequencies missed the measured ones by 13% in the median and were mostly too high, most of all in the magnets Fe and FeSn, at 1.7 and 2.6 times the measured."}, "notes": ["BoltzTraP2 interpolated the bands from 598 irreducible k-points. The sums over the Fermi surface are at 300 K, without spin–orbit coupling. The plasma frequency is Drude's, unscreened. All electrons are taken to have one mean free path λ, which isn't calculated. Correlations that make electrons heavier are left out."], "values": {"plasma_frequency_eV": 6.62, "rms_fermi_velocity_1e5_m_per_s": 7.79, "resistivity_times_mean_free_path_1e-16_ohm_m2": 9.02, "lowest_plasma_frequency_eV": 4.78, "highest_plasma_frequency_eV": 7.36, "resistivity_times_mean_free_path_along_best_axis_1e-16_ohm_m2": 7.2, "resistivity_times_mean_free_path_along_worst_axis_1e-16_ohm_m2": 18.3}, "structure": {"cell": {"a": 2.821, "c": 9.969}, "sites": [["Ta", "1a", 0, 0, 0], ["Cu", "1d", 0.5, 0.5, 0.5], ["Cu", "2h", 0.5, 0.5, 0.187], ["Zn", "2g", 0, 0, 0.3419]], "relaxed_in": "r²SCAN", "starting_structure": "a calculated one from the Alexandria database"}, "ground_state": {"method": "r²SCAN", "program": "dft", "energy_above_hull_meV_per_atom": 53, "magnetic_order": "none"}, "notes_on_the_results": {"notes": ["The plasma frequency is 7.36 eV in the ab plane and 4.78 along c, with a root mean square of 6.62. On their own k-mesh, these sums have 0.36 states per eV and atom at the Fermi level.", "The resistivity times λ is 7.20 × 10⁻¹⁶ Ω m² in the ab plane and 18.3 along c, with a harmonic mean of 9.02."]}, "run_times": {"this_property": ["r²SCAN single point with band energies, 4 runs (6 atoms, 588 k-points): from 14 s (bands at 98 k-points) to 24 s (bands at 320 k-points) on 4 vCPUs (AMD EPYC), summing to 72 s.", "r²SCAN single point with band energies (6 atoms, 588 k-points, bands at 598 k-points): 9 s on 16 vCPUs (AMD EPYC).", "BoltzTraP2, band interpolation and Boltzmann transport, 3 runs (6 atoms, 5 bands): from 13 s (255 irreducible k-points) to 15 s (598 irreducible k-points) on 4 vCPUs (Intel Xeon), summing to 42 s.", "Together these used 10 vCPU-minutes."]}}